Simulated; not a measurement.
{"material": "anatase TiO₂ with 1 Al for Ti and 1 Sb for Ti in 16 formula units, in the lowest arrangement found, stress-free", "wanted": "its permittivity, soft modes and gap, as a capacitor's dielectric", "series": ["anatase TiO₂ with 1 Al for Ti in 16 formula units, made neutral, in the lowest arrangement found, stress-free: what makes it neutral changes", "anatase TiO₂ with 1 Al for Ti and 1 M for Ti in 16 formula units, in the lowest arrangement found, stress-free: M changes", "anatase TiO₂ with n times 1 Al for Ti and 1 Sb for Ti, in the lowest arrangement found, stress-free: the share changes", "anatase TiO₂ with 1 M for Ti and 1 Sb for Ti in 16 formula units, in the lowest arrangement found, stress-free: M changes"], "method": "Plane-wave PAW DFT in VASP 6.6.1 (a patched build, r10), at 0 K and without spin, in a neutral periodic cell, Ti₁₄AlSbO₃₂. It has a cutoff of 600 eV, mostly the GW potentials, a correction for Pulay stress, and 4 k-points, moved a quarter of a step off Γ. The learned potential PET-MAD relaxed all 5 distinct arrangements of the added and missing atoms. It then searched for distortions from 184 shaken starts, and PBEsol relaxed its lowest 5 minima and went on from the lowest. The arrangements had two searches, of which the second and longer favoured symmetric ones, and replaced the first only if PBEsol put it 3 meV per formula unit lower. As the cell repeats, its added Al and Sb atoms form endless rows of sites under 4 Å apart. Each functional relaxed the atoms and the lattice itself, and went on downhill wherever a vibration at Γ was unstable, alone or with a strain, whose stiffness was taken from the learned potential. So only distortions with this cell's period were tried. Force constants are by central differences: along all 141 directions in PBEsol, and along the soft and polar ones (21 in r²SCAN+rVV10 and 20 in the LDA) in the others, with PBEsol's between the rest. Optical permittivities and Born charges are by perturbation theory, which VASP doesn't have for meta-GGAs. So each permittivity that is labelled r²SCAN+rVV10 has that functional's structure and forces, but PBEsol's optical part and Born charges on that structure. For fields of 1 MV/cm, the atoms are relaxed at fixed strain under the field's forces on their zero-field Born charges, with the symmetry that the field leaves. Gaps are on a finer mesh through Γ. A hybrid's is for the r²SCAN+rVV10 structure, as PBEsol's gap there plus the hybrid's change from it on a coarse mesh. The dielectric-dependent hybrid is PBE0 with its share of exact exchange set to 1 over PBEsol's mean optical permittivity there.", "definitions": "Permittivities are relative and at fixed strain, for one domain with classical ions at 0 K, and have no part from moving walls, hopping defects or carriers. a, b and c are the conventional axes of the ideal anatase structure, as this cell deforms them. Where it shears them, values along a, b and c are along the three perpendicular directions that lie nearest to them. A mean is a third of the trace. A numerical range is for every force constant being 0.1 eV/Å² stiffer or softer, and a permittivity is given as over a value where a direction that carries a dipole is too flat to resolve. The permittivity between two fields is the change in electric displacement over the change in field, each applied to the relaxed cell. An axis's soft mode is the lowest transverse vibration that gives at least a tenth of the ions' permittivity along it, or else the one that gives most. Where several give about a tenth, a slight change in the forces can change which that is. A negative frequency is an imaginary one. A polar distortion is one that allows a polarisation which the ions on their ideal sites wouldn't, and may be only a dopant's off-centring. Shifts are from the nearest ideal sites, less the anions' mean shift. Their polarisation has no part from the electrons, and includes that of the atoms that move around a dopant or vacancy, which isn't ferroelectricity. Space groups hold within 0.012 Å, and coordinations are Hoppe's effective ones. A cell's framework is the bonds of the cations on Ti's sites, up to 1.3 times each one's mean length. The cell counts as its phase while it keeps most of the ideal framework's bonds, gains few others, and keeps roughly its shape, so it may be tilted, distorted, or rebuilt around a dopant.", "known_errors": ["Against measurements, where the first method is judged by marks that were set beforehand. In these checks alone, a cell with any polar distortion counts as having a 1/ε of 0, since none of the measured crystals is ferroelectric.", "1/ε of rutile, anatase, SnO₂ and GeO₂ at room temperature, in r²SCAN+rVV10, PBEsol and the LDA: 7 values are off by a mean 27%, 31% and 21%, or with signs −23%, −31% and −19% (mark 20%). That misses.", "1/ε of rutile, titanates and BaZrO₃ under 50 K, in r²SCAN+rVV10, PBEsol and the LDA: 6 values are off by a mean 32%, 49% and 31%, or with signs −27%, −49% and −2.7% (mark 20%). That misses.", "1/ε between undoped oxides or their axes, in r²SCAN+rVV10, PBEsol and the LDA: 20 changes are off by 23%, 24% and 26% of their mean size (mark 50%); the sign is right in 20, 20 and 20 of 20 (mark 80%). That passes. Scored again afterwards, with each polar cell's own permittivity: 20 changes are off by 24%, 26% and 26% of their mean size; the sign is right in 20, 19 and 20 of 20.", "1/ε with doping or alloying, in rutile, perovskites and MgO, where Al in rutile has only a sign, in r²SCAN+rVV10, PBEsol and the LDA: 7 changes are off by 132%, 122% and 136% of their mean size (mark 50%); the sign is right in 8, 5 and 7 of 10 (mark 80%). That misses. Scored again afterwards, with each polar cell's own permittivity: 7 changes are off by 62%, 72% and 63% of their mean size; the sign is right in 8, 6 and 7 of 10.", "SrTiO₃'s permittivity between ±1 MV/cm at room temperature, from a fit that is probably extrapolated, and which of two directions in rutile a field lowers more, in r²SCAN+rVV10, PBEsol and the LDA: 1 value is off by 39%, 54% and 17%, or with signs 39%, 54% and 17% (mark 30%); the sign is right in 1, 1 and 1 of 1 (mark 100%). That misses.", "Undoped oxides' soft modes at room temperature, in r²SCAN+rVV10, PBEsol and the LDA: 11 values are off by a mean 17%, 27% and 15%, or with signs −14%, −27% and −9% (mark 15%). That misses.", "Undoped oxides' lattice constants at room temperature, in r²SCAN+rVV10, PBEsol and the LDA: 12 values are off by a mean 0.2%, 0.3% and 1.2%, or with signs −0.2%, −0.3% and −1.2% (mark 0.5%). That passes.", "Undoped oxides' optical permittivity, which for the first method is PBEsol's on its structure, in r²SCAN+rVV10, PBEsol and the LDA: 7 values are off by a mean 15%, 16% and 15%, or with signs 15%, 16% and 15% (mark 10%). That misses.", "Undoped oxides' gaps, mostly optical ones, in HSE06, the dielectric-dependent hybrid, r²SCAN+rVV10, PBEsol and the LDA: 18 values are off by a mean 8%, 6%, 29%, 42% and 40%, or with signs −2.6%, 3.0%, −29%, −42% and −40% (mark 10%); 11 changes are off by 38%, 20%, 38%, 48% and 43% of their mean size (mark 50%); the sign is right in 10, 11, 10, 9 and 10 of 11 (mark 80%). That passes.", "A ferroelectric cell's permittivity is that of one frozen domain. So a dopant or strain that makes it more polar can lower it here, and yet raise it at room temperature, by bringing the Curie point nearer. No such permittivity has a check against measurements.", "A finer k-mesh moved a soft mode's force constant by up to 0.1 eV/Å² in rutile, anatase and SrTiO₃, which is about 3% of a permittivity of 100, and 30% of one of 1,000. Equivalent axes can differ by as much. Four cases were repeated whole on finer meshes, which moved their gaps by under 1%.", "In the first 63 repeats in Quantum ESPRESSO, with other potentials, PBEsol's 1/ε differed by a median 3%. Soft crystals differed more: KTaO₃'s permittivity was about 330 here and 2,500 there, and BaO's 109 and 75.", "A doped cell is one arrangement, and not an average over them. So the arrangement, and the cell's shape, can decide the sign of a change, and of a trend with the share.", "The learned potential slightly favours polar forms. Of the first 135 cells that were searched again from another seed, two ended lower, by 1 and 4 meV per formula unit. "], "static_permittivity_along_a_b_c": {"r²SCAN+rVV10": [44.8, 47.0, 22.9], "PBEsol": [48.3, 51.6, 24.1], "LDA": [41.5, 43.6, 22.6]}, "mean_static_permittivity": {"r²SCAN+rVV10": 38.2, "PBEsol": 41.3, "LDA": 35.9}, "optical_permittivity_along_a_b_c": {"PBEsol on the r²SCAN+rVV10 structure": [6.38, 6.34, 5.89], "PBEsol": [6.36, 6.33, 5.89], "LDA": [6.39, 6.35, 5.89]}, "along b (the most polarisable axis in PBEsol)": {"static_permittivity's_numerical_range": {"r²SCAN+rVV10": [46.4, 47.7], "PBEsol": [50.8, 52.4], "LDA": [43.0, 44.1]}, "permittivity_between_fields_of_±1_MV_per_cm": {"r²SCAN+rVV10": 46.8, "PBEsol": 51.3, "LDA": 43.3}, "polarisation_gained_in_each_field_uC_per_cm2": {"r²SCAN+rVV10": [4.06, 4.06], "PBEsol": [4.45, 4.45], "LDA": [3.75, 3.75]}, "energy_stored_in_each_field_J_per_cm3": {"r²SCAN+rVV10": [2.03, 2.03], "PBEsol": [2.22, 2.22], "LDA": [1.87, 1.87]}}, "soft_mode_along_a_b_c_per_cm": {"r²SCAN+rVV10": [260, 210, 326], "PBEsol": [246, 201, 313], "LDA": [256, 213, 328]}, "its_share_of_the_ions'_permittivity": {"r²SCAN+rVV10": [0.59, 0.2, 0.2], "PBEsol": [0.59, 0.18, 0.24], "LDA": [0.51, 0.13, 0.11]}, "the_cell's_lowest_and_highest_optical_vibration_per_cm": {"PBEsol": [68, 813]}, "gap_eV": {"r²SCAN+rVV10": 2.57, "PBEsol": 2.19, "LDA": 2.15, "HSE06": 3.75, "dielectric-dependent hybrid": 3.64}, "dielectric-dependent_hybrid's_share_of_exact_exchange": 0.161, "space_group": {"r²SCAN+rVV10": "Pmm2, barely polar", "PBEsol": "Pmm2, barely polar", "LDA": "Pmm2, barely polar"}, "a_b_c_A": {"r²SCAN+rVV10": [3.773, 3.775, 9.557], "PBEsol": [3.77, 3.772, 9.598], "LDA": [3.741, 3.743, 9.513]}, "angles_deg": {"r²SCAN+rVV10": [90.0, 90.0, 90.0], "PBEsol": [90.0, 90.0, 90.0], "LDA": [90.0, 90.0, 90.0]}, "volume_per_formula_unit_A3": {"r²SCAN+rVV10": 34.03, "PBEsol": 34.11, "LDA": 33.3}, "mean_polar_shift_of_Ti_along_a_b_c_A": {"r²SCAN+rVV10": [0.0, 0.0, 0.006], "PBEsol": [0.0, 0.0, 0.007], "LDA": [0.0, 0.0, 0.006]}, "polarisation_of_the_ions'_shifts_by_formal_charges_uC_per_cm2": {"r²SCAN+rVV10": 0.6, "PBEsol": 0.6, "LDA": 0.5}, "what_explains_them_in_r²SCAN+rVV10": {"by_element": {"Ti": {"mean_bond_A": 1.944, "shortest_bond_A": 1.886, "coordination": 5.9, "largest_shift_A": 0.09, "mean_PBEsol_born_charge_along_a_b_c_e": [6.42, 6.29, 5.49]}, "Al": {"mean_bond_A": 1.91, "shortest_bond_A": 1.9, "coordination": 6.0, "largest_shift_A": 0.03, "mean_PBEsol_born_charge_along_a_b_c_e": [3.3, 3.68, 3.61]}, "Sb": {"mean_bond_A": 1.967, "shortest_bond_A": 1.959, "coordination": 6.0, "largest_shift_A": 0.01, "mean_PBEsol_born_charge_along_a_b_c_e": [4.43, 5.74, 5.49]}, "O": {"largest_shift_A": 0.08, "mean_PBEsol_born_charge_along_a_b_c_e": [-3.05, -3.05, -2.68]}}, "framework's_bonds": {"ideal": 96, "lost": 0, "new": 0}, "valence_edge": {"over_the_mean_potential_at_the_oxygen_cores_eV": 122.34, "elements'_shares": {"O": 0.96}}, "conduction_edge": {"over_the_mean_potential_at_the_oxygen_cores_eV": 124.91, "elements'_shares": {"Ti": 0.98}}}, "changes": {"from": "anatase TiO₂, stress-free", "1000 over the mean static permittivity": {"r²SCAN+rVV10": 5.2, "PBEsol": 4.9, "LDA": 5.5, "methods_agree_on_the_sign": "yes"}, "the permittivity between fields of ±1 MV/cm along the most polarisable axis": {"r²SCAN+rVV10": -10.5, "PBEsol": -11.3, "LDA": -9.8, "methods_agree_on_the_sign": "yes"}, "the gap, in eV": {"r²SCAN+rVV10": 0.02, "PBEsol": 0.05, "LDA": 0.04, "HSE06": 0.06, "dielectric-dependent hybrid": 0.14, "methods_agree_on_the_sign": "too close to tell"}}, "r²SCAN+rVV10_structure": {"cell_A": [[7.545, 0.0, 0.0], [0.0, 7.55, 0.0], [0.0, 0.0, 9.557]], "fractional_positions": {"Ti": "0.0024 0.0000 0.0006; 0.2500 0.2528 0.5079; 0.0043 0.2497 0.2501; 0.2500 0.0000 0.7492; 0.0087 0.5000 0.0009; 0.2500 0.7472 0.5079; 0.0043 0.7503 0.2501; 0.4976 0.0000 0.0006; 0.7500 0.2434 0.4918; 0.4957 0.2497 0.2501; 0.7500 0.0000 0.7554; 0.4913 0.5000 0.0009; 0.7500 0.7566 0.4918; 0.4957 0.7503 0.2501", "Al": "0.2500 0.5000 0.7467", "Sb": "0.7500 0.5000 0.7486", "O": "0.9998 0.0000 0.2088; 0.2500 0.2513 0.7101; 0.0008 0.2486 0.4572; 0.2500 0.0000 0.9601; 0.2500 0.0000 0.5447; 0.0019 0.2500 0.0427; 0.2500 0.2520 0.2917; 0.9996 0.0000 0.7945; 0.0012 0.5000 0.2068; 0.2500 0.7487 0.7101; 0.0008 0.7514 0.4572; 0.2500 0.5000 0.9493; 0.2500 0.5000 0.5475; 0.0019 0.7500 0.0427; 0.2500 0.7480 0.2917; 0.0043 0.5000 0.7901; 0.5002 0.0000 0.2088; 0.7500 0.2459 0.7058; 0.4992 0.2486 0.4572; 0.7500 0.0000 0.9588; 0.7500 0.0000 0.5418; 0.4981 0.2500 0.0427; 0.7500 0.2512 0.2913; 0.5004 0.0000 0.7945; 0.4988 0.5000 0.2068; 0.7500 0.7541 0.7058; 0.4992 0.7514 0.4572; 0.7500 0.5000 0.9559; 0.7500 0.5000 0.5409; 0.4981 0.7500 0.0427; 0.7500 0.7488 0.2913; 0.4957 0.5000 0.7901"}}, "run_times": ["a search with the learned potential PET-MAD (48 atoms): 193 s on 16 vCPUs (AMD EPYC).", "a search with the learned potential PET-MAD (48 atoms): 230 s on 32 vCPUs (AMD EPYC).", "PBEsol relaxation in VASP, 6 runs (48 atoms): 201 to 323 s each on 32 vCPUs (AMD EPYC, Intel Xeon).", "PBEsol forces on displaced atoms in VASP, 4 runs (48 atoms): 1,821 to 2,570 s each on 32 vCPUs (AMD EPYC).", "r²SCAN+rVV10 relaxation in VASP (48 atoms): 1,490 s on 32 vCPUs (AMD EPYC).", "PBEsol permittivity and Born charges by perturbation theory in VASP, 2 runs (48 atoms): 2,213 to 2,764 s each on 32 vCPUs (AMD EPYC, Intel Xeon).", "r²SCAN+rVV10 forces on displaced atoms in VASP, 4 runs (48 atoms): 1,030 to 1,665 s each on 32 vCPUs (AMD EPYC).", "r²SCAN+rVV10 relaxation under constant forces in VASP (48 atoms): 1,099 s on 32 vCPUs (AMD EPYC).", "r²SCAN+rVV10 levels on a fine mesh in VASP (48 atoms): 1,592 s on 32 vCPUs (Intel Xeon).", "PBEsol relaxation under constant forces in VASP (48 atoms): 320 s on 32 vCPUs (AMD EPYC).", "PBEsol levels on a fine mesh in VASP, 2 runs (48 atoms): 916 to 956 s each on 32 vCPUs (AMD EPYC).", "LDA relaxation in VASP (48 atoms): 436 s on 32 vCPUs (AMD EPYC).", "LDA forces on displaced atoms in VASP, 2 runs (48 atoms): 236 to 1,484 s each on 32 vCPUs (AMD EPYC).", "LDA permittivity and Born charges by perturbation theory in VASP (48 atoms): 1,842 s on 32 vCPUs (Intel Xeon).", "LDA relaxation under constant forces in VASP (48 atoms): 253 s on 32 vCPUs (AMD EPYC).", "LDA levels on a fine mesh in VASP (48 atoms): 929 s on 32 vCPUs (Intel Xeon).", "HSE06 single point in VASP (48 atoms): 1,614 s on 32 vCPUs (Intel Xeon).", "dielectric-dependent hybrid single point in VASP (48 atoms): 1,285 s on 32 vCPUs (AMD EPYC)."]}